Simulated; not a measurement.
{"formula": "CaZr(AsO4)2", "space_group": "I-4m2", "property": "effective masses", "method": {"name": "r²SCAN without spin–orbit coupling or phonons, as the bare bands' conductivity masses, averaged over each edge's carriers at 300 K", "program": "The DFT code and BoltzTraP2 26.3.1", "known_error": "We have no test on bands as narrow as its holes', whose masses depend strongly on the functional, and whose real carriers often hop as small polarons, while in our tests the electrons' masses of 12 semiconductors were 8% off HSE06's."}, "notes": ["A carrier's mass is the harmonic mean over directions.", "The distance to the next band is the least at one k-point, among the states within 0.1 eV of the edge.", "Coordinates of k are in the reciprocal axes of the conventional cell.", "The remaining notes are on the crystal's structure and ground state.", "The gap in r²SCAN is typically 20 to 30% too narrow, by our tests."], "caution": "Some of these results are doubtful; see the notes after them.", "values": {"electron_mass_mₑ": 0.6, "electron_masses_by_direction_mₑ": {"in the ab plane": 0.52, "along c": 0.84}, "electron_density_of_states_mass_mₑ": 1.1, "effective_density_of_conduction_states_at_300_K_per_cm3": 3e+19, "conduction_bottom_at": "near k = (0, 0, 0.67)", "distance_to_the_next_conduction_band_eV": 0.55, "hole_mass_mₑ": 3.4, "hole_masses_by_direction_mₑ": {"in the ab plane": 2.8, "along c": 6.2}, "hole_density_of_states_mass_mₑ": 5.1, "effective_density_of_valence_states_at_300_K_per_cm3": 2.9e+20, "valence_top_at": "near k = (0, 0, 0.23)", "distance_to_the_next_valence_band_eV": 0.06}, "structure": {"cell": {"a": 6.945, "c": 6.153}, "sites": [["Ca", "2a", 0, 0, 0], ["Zr", "2c", 0, 0.5, 0.25], ["As", "2b", 0, 0, 0.5], ["As", "2d", 0, 0.5, 0.75], ["O", "8i", 0.1916, 0, 0.6693], ["O", "8i", 0.3234, 0, 0.0622]], "relaxed_in": "r²SCAN", "starting_structure": "a calculated one, made by putting other elements into a structure from the Materials Project or the Crystallography Open Database and relaxing it with the learned potential PET-OMat"}, "ground_state": {"method": "r²SCAN", "program": "dft", "energy_above_hull_meV_per_atom": 9, "magnetic_order": "none"}, "notes_on_the_results": {"notes": ["HSE06 puts the conduction bottom at Γ, so the electrons' masses may differ from these.", "HSE06 puts the valence top at Γ, so the holes' masses may differ from these."]}, "run_times": {"this_property": ["r²SCAN single point with band energies, 2 runs (12 atoms, 4×4×4 k-mesh): 10 s (bands at 2 k-points) and 18 s (bands at 40 k-points) on 4 vCPUs (AMD EPYC).", "r²SCAN single point with band energies, 4 runs (12 atoms, 4×4×4 k-mesh): from 13 s (bands at 213 k-points) to 21 s (bands at 320 k-points) on 16 vCPUs (AMD EPYC), summing to 66 s.", "BoltzTraP2, band interpolation and Boltzmann transport (12 atoms, 7 bands, 417 irreducible k-points): 8 s on 4 vCPUs (Intel Xeon).", "Together these used 20 vCPU-minutes."]}}